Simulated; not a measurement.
{"formula": "YbSe2", "space_group": "P4/nmm", "property": "magnetic ground state among collinear orders", "method": {"name": "r²SCAN", "program": "dft", "known_error": "On compounds of Ce, Yb and the actinides in our tests, it told rightly whether a magnet has a net moment or is an antiferromagnet in 29 of 41, and gave moments to 30 of 43 that have no magnetic order."}, "notes": ["The moments are spins alone, and a site's is that within a sphere whose radius is about 0.4 of its atom's shortest bond.", "A label such as Se2 counts that element's sites, in the structure's order.", "The values with spin–orbit coupling rest on a further run, with no atom moved and the spins started along c. All the others leave it out.", "r²SCAN binds trivalent Yb too weakly, by about 0.6 eV for each Yb atom beyond its usual error, and divalent YbCl₂ by 0.4, in our tests against measurement. It also puts Yb's filled 4f levels too high, which narrows the gap of a compound of divalent Yb or closes it.", "r²SCAN can give a metal moments that are too large, or that the real one lacks, and can choose the wrong order."], "caution": "Some of these results are doubtful; see the notes after them.", "structure": {"origin_choice": 2, "cell": {"a": 3.977, "c": 8.625}, "sites": [["Yb", "2c", 0.25, 0.25, 0.2897], ["Se", "2a", 0.75, 0.25, 0], ["Se", "2c", 0.25, 0.25, 0.6331]], "relaxed_in": "r²SCAN", "starting_structure": "a calculated one from the Materials Project"}, "values": {"magnetic_order": "ferromagnetic", "kind_of_order_is_decided_in_this_method": false, "net_moment_μB_per_formula_unit": 0.62, "magnetisation_T": 0.11, "site_moments_μB": {"Yb": 0.53, "Se2": 0.06}, "spin_polarisation_at_fermi_level_percent": -88, "with_spin_orbit": {"sizes_of_spin_moments_μB": {"Yb": 0.34}, "net_spin_moment_μB_per_formula_unit": 0.41}, "without_it_on_the_same_k_points": {"sizes_of_spin_moments_μB": {"Yb": 0.53}, "net_spin_moment_μB_per_formula_unit": 0.62}, "list_of_orders_from_another_structure_or_filling": [{"order": "parallel spins", "energy_meV_per_magnetic_atom": 0}, {"order": "spins opposed in none of the Yb–Yb pairs at 3.96 Å, none at 3.99 Å, none at 4.59 Å, none at 5.62 Å and all at 5.73 Å", "energy_meV_per_magnetic_atom": 0.8}, {"order": "spins opposed in none of the Yb–Yb pairs at 3.96 Å, none at 3.99 Å, all at 4.59 Å, none at 5.62 Å and all at 5.73 Å", "energy_meV_per_magnetic_atom": 1.9}, {"order": "spins opposed in all of the Yb–Yb pairs at 3.96 Å, all at 3.99 Å, half at 4.59 Å, none at 5.62 Å and half at 5.73 Å", "energy_meV_per_magnetic_atom": 4.5}, {"order": "spins opposed in all of the Yb–Yb pairs at 3.96 Å, none at 3.99 Å, half at 4.59 Å, all at 5.62 Å and half at 5.73 Å", "energy_meV_per_magnetic_atom": 5.4}]}, "ground_state": {"method": "r²SCAN", "program": "dft", "energy_above_hull_meV_per_atom": 40}, "notes_on_the_results": {"notes": ["Opposed spins lay about as low or lower in the rougher runs, and that order may not have been relaxed in the structure by which parallel spins then gained, so the kind of order isn't decided.", "By their coarse meshes of k-points, the list's energies can be several meV off.", "The runs in the list of orders had another structure, spin state or filling of the orbitals than the ground state, so their energies don't measure the coupling of its spins.", "The polarisation is averaged over about 0.1 eV, and is negative since it favours the minority spin.", "Learned potentials relaxed some other structures of this formula and put them higher, and DFT didn't calculate them, so one may still be lower.", "The pairs that Se bridges at over 140° are Yb–Se–Yb at 5.62 Å (153°).", "This is the lowest state found from 17 collinear starts. The list's distances and energies, per Yb, are from rougher runs with fewer k-points, on one structure close to the final one. With the two compared states relaxed and with the full k-points, the best other state (spins opposed in none of the pairs at 3.96 Å, all at 3.99 Å, half at 4.59 Å, all at 5.62 Å and half at 5.73 Å) lies 14.2 meV per Yb higher. The list leaves out further states, from +5.5 up.", "Parallel spins gain 36 meV per Yb on leaving the crystal's symmetry, under which the electrons share a degenerate level's orbitals equally. That comes from filling some of those orbitals rather than others, together with the distortion, and mostly from the filling if the atoms hardly move.", "Spin–orbit coupling, which the search of orders leaves out, splits an f shell's levels by itself, so the real crystal may gain nothing by distorting.", "A distortion to a lower symmetry strains the crystal by up to 0.4%, which is averaged out in the structure that is given.", "With an open 4f shell on Yb, the crystal may really have a gap: in our tests r²SCAN left none in NaYbS₂, to which HSE06 gave 2.2 eV.", "Spin–orbit coupling takes the ground state's density of states at the Fermi level from 1.48 to 2.84 per eV per atom. So large a change may come from a sharp peak, and is then unreliable."]}}